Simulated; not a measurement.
{"formula": "Ba4RhO", "space_group": "P2/m", "property": "plasma frequency and Fermi velocity", "method": {"name": "r²SCAN+rVV10", "program": "The DFT code and BoltzTraP2 26.3.1", "known_error": "In our tests on 28 metals, its plasma frequencies missed the measured ones by 13% in the median and were mostly too high, most of all in the magnets Fe and FeSn, at 1.7 and 2.6 times the measured."}, "notes": ["BoltzTraP2 interpolated the bands from 357 irreducible k-points. The sums over the Fermi surface are at 300 K, without spin–orbit coupling. The plasma frequency is Drude's, unscreened. All electrons are taken to have one mean free path λ, which isn't calculated. Correlations that make electrons heavier are left out.", "These are the figures of the magnetic order that is given, and can change much with that order."], "values": {"plasma_frequency_eV": 1.63, "rms_fermi_velocity_1e5_m_per_s": 2.99, "resistivity_times_mean_free_path_1e-16_ohm_m2": 59.4, "lowest_plasma_frequency_eV": 1.06, "highest_plasma_frequency_eV": 1.9, "resistivity_times_mean_free_path_along_best_axis_1e-16_ohm_m2": 46.3, "resistivity_times_mean_free_path_along_worst_axis_1e-16_ohm_m2": 130}, "structure": {"cell": {"a": 7.315, "b": 4.233, "c": 7.281, "beta": 95.12}, "sites": [["Ba", "2m", 0.2029, 0, 0.3618], ["Ba", "2n", 0.223, 0.5, 0.8203], ["Rh", "1a", 0, 0, 0], ["O", "1f", 0, 0.5, 0.5]], "relaxed_in": "r²SCAN+rVV10", "starting_structure": "a calculated one from the Alexandria database"}, "ground_state": {"method": "r²SCAN+rVV10", "program": "dft", "energy_above_hull_meV_per_atom": null, "magnetic_order": "antiferromagnetic"}, "notes_on_the_results": {"notes": ["The plasma frequency is 1.90 eV along b, 1.79 at 8° from c and 1.06 at 8° from the normal to the bc plane, with a root mean square of 1.63. On their own k-mesh, these sums have 0.43 states per eV and atom at the Fermi level.", "The resistivity times λ is 46.3 × 10⁻¹⁶ Ω m² along b, 47.2 at 7° from c and 130 at 7° from the normal to the bc plane, with a harmonic mean of 59.4.", "The remaining notes are on the crystal's structure and ground state.", "The spin density's absolute value adds up to 1.03 μB per formula unit, and the moments within atomic spheres, without their signs, to 0.02. Before it's relaxed, this state lies 4.5 meV per atom below the one without spin, and 4.7 on a finer k-mesh. Another pattern of the spins is too close in energy to rank, so the pattern is in doubt, and with it the bands near the Fermi level. DFT often gives a metal weak moments that the real one lacks, so this one's may not be real.", "The energy above the hull has no value, since the competing phases weren't searched for spins that no one atom holds, which could lower them too. The crystal's state without spin lies at least 67 meV per atom above the hull, by our list of measured and predicted phases in the same method, and perhaps much more."]}, "run_times": {"this_property": ["r²SCAN+rVV10 single point with band energies (12 atoms, 196 k-points, bands at 59 k-points, spin-polarised): 4.0 min on 4 vCPUs (Intel Xeon).", "r²SCAN+rVV10 single point with band energies, 4 runs (12 atoms, 196 k-points, spin-polarised): from 57 s (bands at 133 k-points) to 3.9 min (bands at 320 k-points) on 16 vCPUs (Intel Xeon), summing to 10 min.", "BoltzTraP2, band interpolation and Boltzmann transport, 3 runs (12 atoms, 12 bands): from 3 s (59 irreducible k-points) to 4 s (357 irreducible k-points) on 4 vCPUs (Intel Xeon), summing to 11 s.", "Together these used 3.0 vCPU-hours."]}}